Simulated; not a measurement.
{"property": "XPS core-level shifts at a defect", "host": "wurtzite AlN", "formula": "AlN", "space_group": "P6_3mc", "defect": "Cd on a site of Al", "symbol": "Cd_Al(-1)", "charge": -1, "series": ["Core-level shifts of the host's atoms around a guest on a site of Al in wurtzite AlN"], "method": "Every value is calculated by DFT, and not measured, in the plane-wave PAW program VASP 6.6.1. The cell has 160 sites, on a lattice from r²SCAN in our DFT code, with one mean-value k-point, a cutoff of 410 eV and the PAW files Al_GW, Cd and N. The start is the lowest state of this charge in an earlier search of many sites, shapes and spins, in r²SCAN and HSE06. Its relaxation is in the meta-GGA r²SCAN, as a closed shell. That state's bonds, charges and core levels are used to choose at most three atoms, within 5.5 Å of the defect. On that structure, r²SCAN, the screened hybrid HSE06 and the GGA PBEsol give each one's binding energy as the difference of two total energies (ΔSCF), without and with a whole core hole. Its electron leaves the cell, the valence electrons relax, and the atoms and the other core electrons are held. The hole has no spin, and there is no spin–orbit coupling. Such an energy holds a constant of the PAW file, so only its shift is given, from a reference in the same supercell. Our own code aligns each cell with the perfect one by its far atoms' core levels, and takes out the potential of a charged defect's images, as Kumagai and Oba's point charges (Phys. Rev. B 89, 195205) in the crystal's calculated static permittivity. Bader charges are from critic2, with the smooth valence density summed in the whole density's basins, so they can differ from all-electron ones. The warm-ups start from neutral atoms' density, which in a charged cell draws a harmless warning from VASP's mixer (BRMIX).", "definitions": "A positive shift is to a higher binding energy. It's that between two peaks of one sample, with one Fermi level, in the limit of few defects. A defect that moves the Fermi level also moves all the peaks together, which isn't counted. A charged defect's own potential is counted, with no screening by free carriers or by a nearby defect of the other sign. The initial-state part is from the Kohn–Sham core level in the ground state, and the screening part is the rest, which is negative where the electrons screen the hole better than at the reference. The final state is the one that an SCF with a closed shell reached, and there are no satellites, widths or intensities. Few atoms lie beside a dilute defect, so a shift doesn't show that its peak could be seen. A small v is a vacancy.", "lab_check": "This method missed its lab check, whose mark was a mean miss of 25%. On 36 shifts of a host's atom with one or two known bonds changed, r²SCAN's mean miss was 0.63 eV, or 56% of the measured shifts' mean size (59% in HSE06 and 52% in PBEsol). Of the 34 that were measured at 0.3 eV or more, it gave 33 the right sign and 1 almost no shift, but it gave the smaller shift of Si–H in silicon the wrong sign. All are lines of O, C, Si, Ge or As, so no metal's line was checked, and none was measured at a lone defect in a bulk crystal. They are of the same bond at a surface, at an interface or in a film, where its strain, screening and charge differ. Our shift was too large in 13 of the 14 where our defect was charged (mostly O–H), and too small in 15 of the 22 where it was neutral. On 6 shifts between two forms of a guest, mostly in heavily doped or implanted samples, r²SCAN's mean miss was 2.55 eV (89%), with every sign right. Most of that miss is from two shifts in SiO₂ between forms of opposite charge, which it made about 2.5 times too large.", "known_error": "In our tests in r²SCAN, a cell about twice as large moved 35 shifts at 16 charged defects by a mean 0.02 eV (1.5% of their mean size) and at most 0.08, and 12 shifts at 6 neutral ones by a mean 0.04 eV (6%) and at most 0.15, at a deep defect in silicon. A cutoff of 600 eV with harder PAW files for the light elements moved 20 shifts by a mean 0.01 eV (0.7%). Like atoms' core levels in the perfect cells differ by up to 0.04 eV, and mostly by under 0.01, so a shift of under 0.1 eV means little. Searching 61 defects again, with three times the random moves, found a lower state at 7 of their 183 stable charges (4%).", "notes": ["Cd's own line isn't given, as this defect is the reference for Cd's other forms in this crystal.", "In our tests on a few gas molecules, the frozen core of this PAW file for Al put two Al 2p shifts a mean 0.15 eV (12%) off all-electron ΔSCF's in PySCF."], "lines": [{"line": "N 1s", "atom": "N4", "which": "the N whose bonds the defect changes most, or one of several such, which is on or near a site of its own, 2.2 Å from the nearest part of the defect", "neighbours_in_r²SCAN": "3 Al at 1.83 to 1.84 Å and 1 Cd at 2.17 Å", "Bader_charge_in_r²SCAN_e": -2.21, "against": "the line of N in the perfect crystal", "shift_eV": {"r²SCAN": -1.19, "HSE06": -1.18, "PBEsol": -1.1}, "agreement_between_methods": "The three methods agree on the sign. They span 0.09 eV, or 8% of their mean size.", "parts_in_r²SCAN_eV": {"initial_state": -1.0, "screening": -0.19}, "alignment_and_images_included_in_r²SCAN_eV": -0.4, "reference_sites_in_r²SCAN": [{"neighbours": "4 Al at 1.89 to 1.90 Å", "Bader_charge_e": -2.4}]}, {"line": "Al 2p", "atom": "Al14", "which": "of the Al at and around the defect, the one with the largest initial-state shift, which is on or near a site of its own, 3.1 Å from the nearest part of the defect", "neighbours_in_r²SCAN": "4 N at 1.83 to 1.91 Å", "Bader_charge_in_r²SCAN_e": 2.4, "against": "the line of Al in the perfect crystal", "shift_eV": {"r²SCAN": -0.67, "HSE06": -0.67, "PBEsol": -0.65}, "agreement_between_methods": "The three methods agree on the sign. They span 0.02 eV, or 3% of their mean size.", "parts_in_r²SCAN_eV": {"initial_state": -0.66, "screening": -0.01}, "alignment_and_images_included_in_r²SCAN_eV": -0.38, "reference_sites_in_r²SCAN": [{"neighbours": "4 N at 1.89 to 1.90 Å", "Bader_charge_e": 2.4}]}], "structure_in_r²SCAN": {"shape": "One Cd lies on a 4-fold site of Al, with 4 N at 2.17 to 2.19 Å.", "largest_force_eV_per_Å": 0.02, "triplet_above_the_closed_shell_at_this_structure_and_k_point_eV": 5.09, "nearest_and_most_shifted_atoms": {"columns": "atom, x, y and z (Å from the defect's middle), Bader charge (e), and initial-state shift (eV; Al 2p and N 1s) from its own site in the perfect crystal, or for one of the defect's own atoms from its reference", "rows": ["Cd1 0.000 0.000 0.000 +0.93 –", "N2 1.770 -1.030 -0.715 -2.21 -1.01", "N3 -1.773 -1.028 -0.714 -2.21 -1.01", "N4 -0.002 2.051 -0.713 -2.21 -1.00", "N5 -0.001 -0.003 2.187 -2.22 -0.79", "Al6 -0.002 1.809 2.510 +2.40 -0.55", "Al7 1.566 -0.910 2.509 +2.40 -0.55", "Al8 -1.569 -0.909 2.509 +2.40 -0.55", "N9 -0.001 -0.002 -3.107 -2.40 -0.35", "Al10 -0.001 1.821 -2.540 +2.40 -0.59", "Al11 1.576 -0.916 -2.541 +2.40 -0.61", "Al12 -1.578 -0.915 -2.541 +2.40 -0.61", "Al13 3.131 -0.018 -0.037 +2.40 -0.65", "Al14 -3.134 -0.016 -0.037 +2.40 -0.66", "Al15 1.556 2.724 -0.036 +2.40 -0.64", "Al16 -1.559 2.725 -0.035 +2.40 -0.64", "Al17 1.579 -2.717 -0.040 +2.40 -0.64", "Al18 -1.582 -2.715 -0.039 +2.40 -0.64"]}, "primitive_cell_Å": ["3.1071 0.0000 0.0000", "-1.5536 2.6908 0.0000", "0.0000 0.0000 4.9789"], "supercell_matrix": [[-4, 0, 0], [1, -2, 2], [2, 5, 0]], "nearest_image_Å": 12.4}, "run_times": ["r²SCAN relaxation in VASP, with core levels and a triplet's single point (160 atoms): 446 s on 16 vCPUs (Intel Xeon).", "r²SCAN relaxation of the perfect cell in VASP, with core levels (160 atoms): 205 s on 16 vCPUs (AMD EPYC).", "r²SCAN single point in VASP, and its Bader charges in critic2, 2 runs (160 atoms): 217 to 245 s each on 16 vCPUs (AMD EPYC, Intel Xeon).", "r²SCAN single points without a core hole and with each, in VASP, from a semilocal warm-up, 3 runs (160 atoms): 252 to 703 s each on 16 vCPUs (AMD EPYC, Intel Xeon).", "HSE06 single point without a core hole, in VASP, from a semilocal warm-up, 2 runs (160 atoms): 412 to 627 s each on 16 vCPUs (AMD EPYC, Intel Xeon).", "HSE06 single point with a core hole, in VASP, from a semilocal warm-up, 4 runs (160 atoms): 383 to 532 s each on 16 vCPUs (AMD EPYC).", "PBEsol single points without a core hole and with each, in VASP, from a semilocal warm-up, 3 runs (160 atoms): 89 to 281 s each on 16 vCPUs (AMD EPYC, Intel Xeon).", "PBEsol single point without a core hole, in VASP, from a semilocal warm-up (160 atoms): 59 s on 16 vCPUs (Intel Xeon)."]}